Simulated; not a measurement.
{"series": "β-Hydride elimination from OMe in In(OMe)Z2, in the gas", "what_changes": "the ligand Z, which stays", "about": "These values are gathered from the members' own records, and the series may have further members that aren't given here. A pair of members is compared in the methods that have both. The methods disagree on it if two put it in opposite orders, each by more than any stated margin, and it's otherwise too close to tell if one is within that margin. Signs are counted likewise. A percentage is null where the mean size is within the margin. Agreement between methods doesn't show that they're right.", "quantities": [{"quantity": "the reaction's enthalpy at 298 K, in kJ/mol", "methods_and_checks": ["Single points, in Gaussian bases, on PBE0-D3(BJ) structures, with shared vibrational and spin–orbit terms. CCSD(T) is in a triple-zeta basis, with MP2's correction to quadruple zeta. A member may never have been made. The check that follows covers only the members that are marked as within it. On 16 measured enthalpies of reductive elimination (of H2, CH4, SiH4 or a halogen, mostly from groups 13 and 14), ωB97M-V is off by a mean of 11 kJ/mol (3.7%), and passes the marks that were set beforehand."], "members": [{"member": "InH2(OMe) (Z = H)", "ωB97M-V": 118.5, "PBE0-D3(BJ)": 128.3, "r²SCAN-D4": 131.8, "ωB97M(2)": 122.0, "CCSD(T)": 120.7}, {"member": "InMe2(OMe) (Z = Me)", "ωB97M-V": 125.1, "PBE0-D3(BJ)": 134.8, "r²SCAN-D4": 138.2, "ωB97M(2)": 128.5, "CCSD(T)": 127.6}, {"member": "InCl2(OMe) (Z = Cl)", "ωB97M-V": 89.0, "PBE0-D3(BJ)": 98.5, "r²SCAN-D4": 100.8, "ωB97M(2)": 93.8, "CCSD(T)": 92.0}, {"member": "In(OMe)3 (Z = OMe, methoxo)", "ωB97M-V": 83.0, "PBE0-D3(BJ)": 93.3, "r²SCAN-D4": 94.2, "ωB97M(2)": 87.2, "CCSD(T)": 86.3}], "agreement": {"margin": 4.0, "all methods": {"on_each_member's_sign": {"agree": 4, "disagree": 0}, "on_each_pair's_order": {"agree": 6, "disagree": 0}}, "PBE0-D3(BJ) against ωB97M-V": {"on_each_member's_sign": {"agree": 4, "disagree": 0}, "on_each_pair's_order": {"agree": 6, "disagree": 0}, "mean_difference": 9.83, "mean_absolute_difference_as_percent_of_the_mean_size": 9.5, "mean_absolute_difference_in_changes_between_members_as_percent_of_their_mean_size": 1.6}, "r²SCAN-D4 against ωB97M-V": {"on_each_member's_sign": {"agree": 4, "disagree": 0}, "on_each_pair's_order": {"agree": 6, "disagree": 0}, "mean_difference": 12.4, "mean_absolute_difference_as_percent_of_the_mean_size": 11.9, "mean_absolute_difference_in_changes_between_members_as_percent_of_their_mean_size": 4.9}, "ωB97M(2) against ωB97M-V": {"on_each_member's_sign": {"agree": 4, "disagree": 0}, "on_each_pair's_order": {"agree": 6, "disagree": 0}, "mean_difference": 3.98, "mean_absolute_difference_as_percent_of_the_mean_size": 3.8, "mean_absolute_difference_in_changes_between_members_as_percent_of_their_mean_size": 3.1}, "CCSD(T) against ωB97M-V": {"on_each_member's_sign": {"agree": 4, "disagree": 0}, "on_each_pair's_order": {"agree": 6, "disagree": 0}, "mean_difference": 2.75, "mean_absolute_difference_as_percent_of_the_mean_size": 2.6, "mean_absolute_difference_in_changes_between_members_as_percent_of_their_mean_size": 2.4}}}, {"quantity": "the saddle point's enthalpy over the separate reactants at 298 K, in kJ/mol", "methods_and_checks": ["Single points, in Gaussian bases, on PBE0-D3(BJ) structures, with shared vibrational and spin–orbit terms. CCSD(T) is in a triple-zeta basis, with MP2's correction to quadruple zeta. A member may never have been made. The check that follows covers only the members that are marked as within it. A check on 9 measured activation energies (of β-hydride elimination from alkyls of B, Al and Ga, and of the decay of SiH4, Si2H6 and GeH4) missed its marks, as only 5 gave a saddle in PBE0. With ωB97M-V added for such saddles, 9 of the same cases give one, and ωB97M-V is off by a mean of 10 kJ/mol (6.3%), and most on Si2H6, whose saddle lies under its products. Its changes between like molecules are 83% off, and too few are clear for a verdict."], "members": [{"member": "InH2(OMe) (Z = H)", "ωB97M-V": 120.9, "PBE0-D3(BJ)": 119.9, "r²SCAN-D4": 111.9, "ωB97M(2)": 124.6, "CCSD(T)": 125.0}, {"member": "InMe2(OMe) (Z = Me)", "note": "In enthalpy the saddle lies below the separate products, so parting those takes more than this barrier.", "ωB97M-V": 122.7, "PBE0-D3(BJ)": 122.3, "r²SCAN-D4": 114.2, "ωB97M(2)": 126.3, "CCSD(T)": 126.7}, {"member": "InCl2(OMe) (Z = Cl)", "ωB97M-V": 135.3, "PBE0-D3(BJ)": 134.0, "r²SCAN-D4": 126.7, "ωB97M(2)": 139.4, "CCSD(T)": 140.0}, {"member": "In(OMe)3 (Z = OMe, methoxo)", "ωB97M-V": 133.0, "PBE0-D3(BJ)": 129.9, "r²SCAN-D4": 119.6, "ωB97M(2)": 138.2, "CCSD(T)": 137.9}], "agreement": {"margin": 4.0, "all methods": {"on_each_member's_sign": {"agree": 4, "disagree": 0}, "on_each_pair's_order": {"agree": 4, "disagree": 0, "too_close_to_tell": 2}}, "PBE0-D3(BJ) against ωB97M-V": {"on_each_member's_sign": {"agree": 4, "disagree": 0}, "on_each_pair's_order": {"agree": 4, "disagree": 0, "too_close_to_tell": 2}, "mean_difference": -1.45, "mean_absolute_difference_as_percent_of_the_mean_size": 1.1, "mean_absolute_difference_in_changes_between_members_as_percent_of_their_mean_size": 15.7}, "r²SCAN-D4 against ωB97M-V": {"on_each_member's_sign": {"agree": 4, "disagree": 0}, "on_each_pair's_order": {"agree": 4, "disagree": 0, "too_close_to_tell": 2}, "mean_difference": -9.88, "mean_absolute_difference_as_percent_of_the_mean_size": 7.7, "mean_absolute_difference_in_changes_between_members_as_percent_of_their_mean_size": 28.2}, "ωB97M(2) against ωB97M-V": {"on_each_member's_sign": {"agree": 4, "disagree": 0}, "on_each_pair's_order": {"agree": 4, "disagree": 0, "too_close_to_tell": 2}, "mean_difference": 4.15, "mean_absolute_difference_as_percent_of_the_mean_size": 3.2, "mean_absolute_difference_in_changes_between_members_as_percent_of_their_mean_size": 9.7}, "CCSD(T) against ωB97M-V": {"on_each_member's_sign": {"agree": 4, "disagree": 0}, "on_each_pair's_order": {"agree": 4, "disagree": 0, "too_close_to_tell": 2}, "mean_difference": 4.42, "mean_absolute_difference_as_percent_of_the_mean_size": 3.5, "mean_absolute_difference_in_changes_between_members_as_percent_of_their_mean_size": 6.2}}}]}